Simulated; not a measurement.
{"formula": "Zr3RuAl3Si2", "space_group": "P-62m", "property": "electric field gradients and quadrupole couplings", "method": {"name": "r²SCAN", "program": "dft", "known_error": "In our tests on 74 crystals, none a known magnet or with a U, 83 quadrupole couplings lay typically 10% from the measured ones, but small ones can be far off, and in four salts with nearly degenerate d orbitals Fe's Mössbauer splittings were mostly 1.6 to 3 times too large."}, "notes": ["The gradients are for atoms at rest. Vzz is the tensor's principal value of largest size. A coupling is the size of eQVzz/h, for the isotope's tabulated quadrupole moment Q (Stone, IAEA, INDC(NDS)-0833, 2021).", "The gradients are those of the magnetic state, whose order, uneven filling of the orbitals or slight distortion can give a site a gradient or an asymmetry that the structure's symmetry forbids. Where it makes a site's atoms differ, the largest is given. An NQR line leaves out the hyperfine field of that order, which would split it."], "caution": "Some of these results are doubtful; see the notes after them.", "values": {"sites": {"Zr": {"Vzz_1e21_V_per_m2": 5.12, "asymmetry": 0.16, "isotope": "91Zr", "quadrupole_coupling_size_MHz": 21.8, "highest_NQR_line_MHz": 6.51}, "Ru": {"Vzz_1e21_V_per_m2": 1.88, "asymmetry": 0.0, "isotope": "101Ru", "quadrupole_coupling_size_MHz": 20.9, "highest_NQR_line_MHz": 6.28}, "Al": {"Vzz_1e21_V_per_m2": -2.56, "asymmetry": 0.47, "Vzz_axis": "along c", "isotope": "27Al", "quadrupole_coupling_size_MHz": 9.09, "highest_NQR_line_MHz": 2.62}, "Si": {"Vzz_1e21_V_per_m2": -2.28, "asymmetry": 0.0}}}, "structure": {"cell": {"a": 6.603, "c": 4.032}, "sites": [["Zr", "3f", 0.4216, 0, 0], ["Ru", "1a", 0, 0, 0], ["Al", "3g", 0.7618, 0, 0.5], ["Si", "2d", "1/3", "2/3", 0.5]], "relaxed_in": "r²SCAN", "starting_structure": "a calculated one from the Alexandria database"}, "ground_state": {"method": "r²SCAN", "program": "dft", "energy_above_hull_meV_per_atom": 66, "magnetic_order": "ferromagnetic", "kind_of_order_is_decided_in_this_method": false}, "notes_on_the_results": {"notes": ["By Löwdin's projections, Al's p orbital along the axis of Vzz holds 0.91 electrons, and the two across it 0.70 each on average. These counts move charge from anions to cations, so they compare only between sites with like neighbours, and to about 0.03 electron. In our tests such counts followed large changes of a gradient, but not always those of about 10%.", "At Zr, Ru and Si, a coarser mesh of k-points may change the gradient by up to a quarter, or by 0.04 × 10²¹ V/m² where it is small.", "The remaining notes are on the crystal's structure and ground state.", "The magnetic order is undecided, since the lowest states are too close to rank with confidence. DFT often gives a metal weak moments that the real one lacks, so this one's may not be real."]}, "run_times": {"this_property": ["r²SCAN single point with electric field gradients, 2 runs (9 atoms, spin-polarised): 28 s (1,600 k-points) and 62 s (2,940 k-points) on 16 vCPUs (AMD EPYC).", "r²SCAN single point (9 atoms, 768 k-points, spin-polarised): 64 s on 4 vCPUs (AMD EPYC).", "Together these used 28 vCPU-minutes."]}}